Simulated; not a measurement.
{"formula": "AgCd2GaSe4", "space_group": "Pmn2_1", "property": "electric field gradients and quadrupole couplings", "method": {"name": "r²SCAN+rVV10", "program": "dft", "known_error": "In our tests on 74 crystals, 83 quadrupole couplings of various elements lay typically 10% from the measured ones, and within 25% four times in five, though small ones can be far off."}, "notes": ["The gradients are for atoms at rest. Vzz is the tensor's principal value of largest size. A coupling is the size of eQVzz/h, for the isotope's tabulated quadrupole moment Q (Stone, IAEA, INDC(NDS)-0833, 2021). A site's number counts its element's sites in the structure's order.", "The remaining notes are on the crystal's structure and ground state.", "r²SCAN+rVV10 puts Cu's and Ag's filled d levels too high, so such a compound's gap is typically 0.6 to 1.1 eV too narrow, and can close."], "caution": "Some of these results are doubtful; see the notes after them.", "values": {"sites": {"Ag": {"Vzz_1e21_V_per_m2": 2.04, "asymmetry": 0.03}, "Cd": {"Vzz_1e21_V_per_m2": 1.59, "asymmetry": 0.59}, "Ga": {"Vzz_1e21_V_per_m2": -0.36, "asymmetry": 0.8, "Vzz_axis": "along a", "isotope": "69Ga", "quadrupole_coupling_size_MHz": 1.51, "highest_NQR_line_MHz": 0.83}, "Se1": {"Vzz_1e21_V_per_m2": 12.9, "asymmetry": 0.4}, "Se2": {"Vzz_1e21_V_per_m2": 14.9, "asymmetry": 0.65}, "Se3": {"Vzz_1e21_V_per_m2": 12.6, "asymmetry": 0.64}}}, "structure": {"cell": {"a": 8.481, "b": 7.217, "c": 6.912}, "sites": [["Ag", "2a", 0, 0.1579, 0], ["Cd", "4b", 0.2466, 0.3252, 0.495], ["Ga", "2a", 0, 0.8228, 0.4997], ["Se", "2a", 0, 0.1367, 0.6183], ["Se", "2a", 0, 0.822, 0.1513], ["Se", "4b", 0.2369, 0.6744, 0.6128]], "relaxed_in": "r²SCAN+rVV10", "starting_structure": "a calculated one from the Open Quantum Materials Database"}, "ground_state": {"method": "r²SCAN+rVV10", "program": "dft", "energy_above_hull_meV_per_atom": 2, "magnetic_order": "none"}, "notes_on_the_results": {"notes": ["By Löwdin's projections, Ga's p orbital along the axis of Vzz holds 0.57 electrons, and the two across it 0.58 each on average. These counts move charge from anions to cations, so they compare only between sites with like neighbours, and to about 0.03 electron. In our tests an imbalance of under 0.2 electron followed the gradient poorly.", "Where the asymmetry is near 1, Vzz's sign and axis say little."]}, "run_times": {"this_property": ["r²SCAN+rVV10 single point with electric field gradients (16 atoms, 96 k-points): 18 s on 16 vCPUs (AMD EPYC).", "r²SCAN+rVV10 single point (16 atoms, 96 k-points): 28 s on 16 vCPUs (AMD EPYC).", "Together these used 12 vCPU-minutes."]}}